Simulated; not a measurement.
{"formula": "K2MnF6", "space_group": "P6_3mc", "property": "magnetocrystalline anisotropy and orbital moments", "method": {"name": "r²SCAN with spin–orbit coupling, in the projected form, by second variation", "program": "dft", "known_error": "On insulators with first-row d³ or high-spin d⁵ ions in our tests, it missed the measured anisotropy by up to 0.35 meV per magnetic atom. On eight of those in the DFT code, second variation missed by up to 0.13 meV, which was half of that crystal's measured value, and gave the wrong sign for one with a tiny anisotropy. r²SCAN has no unique form for spins that can tilt. On 60 random magnets with small cells, in the DFT code but with older PAW data and coarser k-meshes, the spin–orbit part in its multicollinear form, which we trust less, differed from the projected form's by a median of 21%, and had the other sign for 6. In the projected form, second variation came within 10% of self-consistent runs for 56 of the 58 of those that had both."}, "notes": ["These values belong to the calculated collinear order, which may well not be the real one, and another order would have others.", "The anisotropy is for 0 K, and includes the dipolar energy. We haven't tested the orbital moments against measurements.", "An element's sites are numbered as they come in the structure.", "The remaining notes are on the crystal's structure and ground state.", "In our tests on five chlorides and bromides, the gap in r²SCAN with a U was up to 1.5 eV too narrow. We have tested no fluoride, whose gap may be several eV too narrow.", "r²SCAN+U can choose the wrong magnetic order, or give one to a crystal that really has none."], "caution": "Some of these results are doubtful; see the notes after them.", "structure": {"cell": {"a": 5.679, "c": 9.236}, "sites": [["K", "2a", 0, 0, 0], ["K", "2b", "1/3", "2/3", 0.2271], ["Mn", "2b", "1/3", "2/3", 0.8443], ["F", "6c", 0.1794, 0.8206, 0.7362], ["F", "6c", 0.4825, 0.5175, 0.9592]], "relaxed_in": "r²SCAN+U (U = 1.7 eV on Mn)", "starting_structure": "a calculated one from the Materials Project"}, "values": {"anisotropy_constant_MJ_per_m3": 0.022, "anisotropy_energy_meV_per_magnetic_atom": 0.018, "easy_axis": "c", "direction_is_clear_of_the_known_error": false, "spin_magnetisation_T": 0.27, "orbital_moments_μB": {"spins along c": {"Mn": -0.016}, "spins along a": {"Mn": -0.015}}}, "ground_state": {"method": "r²SCAN+U", "program": "dft", "energy_above_hull_meV_per_atom": 0, "magnetic_order": "ferromagnetic", "kind_of_order_is_decided_in_this_method": false}, "notes_on_the_results": {"notes": ["Spin–orbit coupling is added to the collinear state by second variation. In r²SCAN the spin moments within atomic spheres are Mn 2.44, F1 0.03 μB. This calculation leaves out the U, so its moments and gap differ from the ground state's. Without spin–orbit coupling, and on a rough k-mesh, the gap is about 3.8 eV.", "The easy axis comes out as c. Spins at right angles to it, along a, cost 0.0180 meV per magnetic atom more, so K = 0.0224 MJ/m³. K is less than semilocal functionals usually miss by in an insulator, so which direction is easier isn't settled.", "In meV per magnetic atom, the energy along a less that along c is made of +0.0184 from spin–orbit coupling in second variation and −0.0004 from the dipolar fields between the atoms (without a sample's shape). Half the change in each element's spin–orbit energy is K +0.0000, Mn +0.0178, F +0.0007. That splits what two elements cause together equally between them, and would add up to the first part if second order were exact.", "Orbital moments are means over a site's atoms, projected on orthogonalised (Löwdin) atomic orbitals, in second variation, and positive where parallel to the atom's spin.", "The anisotropy field 2|K|/M would be 0.208 T and the hardness 0.62, but no field, magnetic hardness or energy product is given as a value, since K's sign isn't settled.", "The dipolar part is summed over the spin density of the run without spin–orbit coupling. It leaves out each atom's field on itself, taking an atom to be all the points that lie nearest to it. With touching spheres as the atoms, it would be +0.0007 meV per magnetic atom, in place of −0.0004.", "In its projected form, r²SCAN sees the spin density only along the direction that is being tested, so a tilt of the spins away from that direction has no exchange field.", "The finest k-mesh has 384 points, with a smearing of 0.05 eV. The directions are compared by their free energies at that smearing. The PAW data and the cutoff, of 627 eV, are the defaults of the DFT code.", "The remaining notes are on the crystal's structure and ground state.", "The magnetic order is undecided, since the lowest states are too close to rank with confidence.", "The gap depends on the order: in r²SCAN+U and on the same k-points, another state, with opposed spins and no net moment, has a gap that is 0.07 eV wider."]}, "run_times": {"this_property": ["r²SCAN single point (18 atoms, 48 k-points, spin-polarised): 22 s on 4 vCPUs (Intel Xeon).", "NumPy and SciPy, dipolar sum over the spin density: 20 s on 4 vCPUs (Intel Xeon).", "r²SCAN single point with force-theorem magnetic anisotropy, continued from the converged state (18 atoms, 48 k-points, 384-point k-mesh for the non-self-consistent bands, spin-polarised): 2.4 min on 4 vCPUs (Intel Xeon).", "Together these used 13 vCPU-minutes."]}}